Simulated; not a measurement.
{"formula": "FrNa2Be6(BO3)5", "space_group": "C2", "property": "spin–orbit splittings at the band edges", "method": {"name": "r²SCAN with spin–orbit coupling", "program": "dft", "known_error": "In our tests on 11 semiconductors with no atom heavier than tellurium, r²SCAN's split-off energies were typically 5% under the measured ones (in Carrier and Wei, arXiv:cond-mat/0403409), while its gaps are usually too narrow, and its spin splittings have had only one test against measurement (Sakano et al., arXiv:1205.3005)."}, "notes": ["The bands, and so the gap, were made self-consistent with spin–orbit coupling, with no atom moved.", "The remaining notes are on the crystal's structure and ground state.", "Nearly all the compounds of Fr from which the hull is built are copies of like elements' compounds, so a missing competing phase is likelier than usual.", "The gap in r²SCAN is typically 20 to 30% too narrow, by our tests."], "structure": {"cell": {"a": 13.902, "b": 4.421, "c": 10.849, "beta": 103.19}, "sites": [["Fr", "2a", 0, 0.016, 0], ["Na", "4c", 0.1859, 0.5366, 0.5412], ["Be", "4c", 0.0123, 0.5435, 0.6346], ["Be", "4c", 0.1424, 0.0436, 0.7013], ["Be", "4c", 0.2428, 0.5397, 0.0779], ["B", "2b", 0, 0.0497, 0.5], ["B", "4c", 0.1621, 0.5424, 0.8356], ["B", "4c", 0.1666, 0.5271, 0.2766], ["O", "2b", 0, 0.7407, 0.5], ["O", "4c", 0.0537, 0.2073, 0.6011], ["O", "4c", 0.0888, 0.5229, 0.3328], ["O", "4c", 0.1095, 0.6972, 0.7314], ["O", "4c", 0.1562, 0.5224, 0.1488], ["O", "4c", 0.1642, 0.2333, 0.8339], ["O", "4c", 0.2116, 0.6985, 0.9395], ["O", "4c", 0.2384, 0.0355, 0.6412]], "relaxed_in": "r²SCAN", "starting_structure": "a guess, made by putting other elements into another crystal's structure, with its cell estimated from like compounds, by learned potentials and a fit to DFT's volumes"}, "values": {"r²SCAN_gap_without_the_coupling_eV": 4.93, "r²SCAN_gap_with_the_coupling_eV": 4.93, "valence_top_at": "Γ", "conduction_bottom_at": "Γ", "valence_spin_splitting_meV": 1, "valence_spin_splitting_coefficient_α_eV_Å": "under 0.05", "conduction_spin_splitting_meV": 0, "conduction_spin_splitting_coefficient_α_eV_Å": "under 0.05"}, "ground_state": {"method": "r²SCAN", "program": "dft", "energy_above_hull_meV_per_atom": 5, "magnetic_order": "none"}, "notes_on_the_results": {"notes": ["Without the coupling, neither edge is a threefold level that lies clear of the other bands, so no split-off energy is given.", "Spins at the valence edge: the band's two branches lie 1.4 meV apart. The edge lies 0.023 Å⁻¹ from Γ, where time reversal makes them meet, and under 1 meV higher than the band there. Near Γ they have no splitting that is linear in k, or one with a coefficient under 0.05 eV Å. The fit gives about 0.031, which is too small to be resolved here.", "Spins at the conduction edge: the band's two branches lie within 1 meV of each other. Near Γ they have no splitting that is linear in k, or one with a coefficient under 0.05 eV Å."]}, "run_times": {"this_property": ["r²SCAN+SOC single point with band energies (29 atoms, 30 k-points, with a search for the band edges over many further k-points): 9.4 min on 16 vCPUs (Intel Xeon)."]}}